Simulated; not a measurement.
{"formula": "SiSeS", "space_group": "P2_1/c", "property": "Seebeck coefficient against doping and temperature", "of": {"carriers": "holes"}, "method": {"name": "Boltzmann equation at a constant relaxation time, on r²SCAN's bands with spin–orbit coupling and without rVV10", "program": "The DFT code and BoltzTraP2 26.3.1", "known_error": "In our only tests with gaps over 1 eV in r²SCAN, on three oxides and TiCoSb, whose gaps reach 2.2 eV, it fell short of all 14 measured coefficients, typically by a third."}, "notes": ["BoltzTraP2 interpolated the bands from 474 k-points that symmetry leaves distinct, and misses further points near the edges by about 2 meV.", "Each mass is that of one parabolic band with as many holes and the same conductivity or Seebeck coefficient.", "The values without an axis are for grains of all orientations side by side. In so low a symmetry the axes are the conductivity's principal ones, which are found anew at each doping and temperature.", "While one sign of carrier conducts, the coefficient depends on how the relaxation time changes with energy, and not on its length. The second set of values has scattering in proportion to the density of states, which in doped crystals missed measurements by more, nearly always falling short, and sometimes had the wrong sign.", "Doping only moves the Fermi level in the static crystal's bands, which is crude at 10²¹ per cm³. Phonon drag and polarons are left out, and whether the crystal can be so doped or so heated isn't calculated.", "The remaining notes are on the crystal's structure and ground state.", "The gap in r²SCAN+rVV10 is typically 20 to 30% too narrow, by our tests."], "caution": "Some of these results are doubtful; see the notes after them.", "values": {"net_doping_per_cm3": [1e+18, 1e+19, 1e+20, 1e+21], "seebeck_coefficient_microvolt_per_K": {"300 K": [752, 554, 356, 162], "600 K": [803, 604, 406, 207], "900 K": [829, 630, 432, 232]}, "seebeck_coefficient_with_scattering_by_density_of_states_microvolt_per_K": {"300 K": [714, 516, 320, 141], "600 K": [797, 598, 401, 207], "900 K": [839, 640, 442, 246]}, "seebeck_coefficient_by_axis_microvolt_per_K": {"best conducting": {"300 K": [749, 551, 353, 166], "600 K": [803, 605, 406, 212], "900 K": [836, 638, 439, 240]}, "second": {"300 K": [754, 556, 358, 160], "600 K": [807, 608, 410, 206], "900 K": [829, 631, 432, 233]}, "third": {"300 K": [753, 554, 356, 159], "600 K": [798, 599, 400, 199], "900 K": [818, 619, 420, 220]}}, "conductivity_over_relaxation_time_1e18_per_ohm_m_s": {"300 K": [0.009, 0.09, 0.89, 8.1], "600 K": [0.0066, 0.066, 0.65, 6.1], "900 K": [0.0053, 0.053, 0.52, 5.0]}, "conductivity_over_relaxation_time_by_axis_1e18_per_ohm_m_s": {"best conducting": {"300 K": [0.0096, 0.096, 0.95, 8.7], "600 K": [0.0071, 0.071, 0.7, 6.6], "900 K": [0.0058, 0.058, 0.58, 5.5]}, "second": {"300 K": [0.0096, 0.096, 0.95, 8.7], "600 K": [0.007, 0.07, 0.7, 6.6], "900 K": [0.0057, 0.057, 0.57, 5.4]}, "third": {"300 K": [0.0077, 0.077, 0.76, 6.8], "600 K": [0.0055, 0.055, 0.55, 5.0], "900 K": [0.0043, 0.043, 0.42, 4.0]}}, "fermi_level_below_the_valence_band_top_eV": {"300 K": [-0.17, -0.11, -0.05, 0.02], "600 K": [-0.39, -0.27, -0.15, -0.02], "900 K": [-0.62, -0.45, -0.27, -0.08]}, "conductivity_mass_in_electron_masses": {"300 K": [3.1, 3.1, 3.2, 3.5], "600 K": [4.3, 4.3, 4.3, 4.6], "900 K": [5.4, 5.4, 5.4, 5.7]}, "seebeck_mass_in_electron_masses": {"300 K": [7.4, 7.4, 7.4, 6.8], "600 K": [5.5, 5.5, 5.5, 5.1], "900 K": [4.5, 4.5, 4.4, 4.2]}, "highest_power_factor_over_relaxation_time_1e10_W_per_m_K2_s": {"300 K": 21, "600 K": 26, "900 K": 27}, "doping_at_that_power_factor_per_cm3": {"300 K": 8e+20, "600 K": 1e+21, "900 K": 1e+21}, "seebeck_coefficient_at_that_power_factor_microvolt_per_K": {"300 K": 181, "600 K": 207, "900 K": 232}, "gap_of_these_bands_eV": 3.1}, "structure": {"cell": {"a": 6.657, "b": 7.685, "c": 6.173, "beta": 108.12}, "sites": [["Si", "4e", 0.1267, 0.1316, 0.1242], ["Se", "4e", 0.2684, 0.129, 0.5122], ["S", "4e", 0.2099, 0.6148, 0.5143]], "relaxed_in": "r²SCAN+rVV10", "starting_structure": "a calculated one, made by putting other elements into a structure from the Materials Project or the Crystallography Open Database and relaxing it with the learned potential PET-OMat"}, "ground_state": {"method": "r²SCAN+rVV10", "program": "dft", "energy_above_hull_meV_per_atom": 5, "magnetic_order": "none"}, "notes_on_the_results": {"notes": ["The bands have a gap of 3.10 eV, against a gap of 3.11 eV without spin–orbit coupling.", "Within 0.3 eV of their top, the valence bands have maxima at a point near k = (0.28, 0.35, 0.42) (2 valleys), at a point near k = (0.17, 0.35, −0.28) (4 valleys), at a point near k = (0.22, 0.5, −0.37) (2 valleys, 0.03 eV lower), at the zone-boundary point k = (0.5, 0, −0.5) (one valley, shared by 2 bands, 0.21 eV lower) and further off at other points. Here k is in the reciprocal axes of the conventional cell. Valleys with a barrier of under 15 meV between them count as one.", "The highest power factor is sought among the dopings of 10¹⁷ to 10²¹ per cm³ that give the coefficient the carriers' own sign, and leave the Fermi level within 0.5 eV of the gap. At 600 and 900 K it is still rising at one of those limits."]}, "run_times": {"this_property": ["r²SCAN single point, 2 runs (12 atoms): 4 s (36 k-points) and 11 s (144 k-points) on 4 vCPUs (AMD EPYC).", "r²SCAN single point with band energies (12 atoms, 36 k-points, bands at 99 k-points): 10 s on 16 vCPUs (Intel Xeon).", "r²SCAN single point with band energies, 2 runs (12 atoms, 36 k-points): 9 s (bands at 15 k-points) and 15 s (bands at 47 k-points) on 4 vCPUs.", "r²SCAN+SOC single point with band energies, 3 runs (12 atoms, 36 k-points): from 19 s (bands at 48 k-points) to 47 s (bands at 219 k-points) on 16 vCPUs, summing to 1.7 min.", "BoltzTraP2, band interpolation and Boltzmann transport (12 atoms, 14 bands, 474 irreducible k-points): 6 s on 4 vCPUs (AMD EPYC).", "BoltzTraP2, band interpolation and search for valleys (12 atoms, 14 bands, 474 irreducible k-points): 4 s on 4 vCPUs (AMD EPYC).", "Together these used 33 vCPU-minutes."]}}